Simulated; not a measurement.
{"formula": "InBr3", "space_group": "C2/m", "property": "relaxed structure and ground state", "method": {"name": "revPBE+D3", "program": "dft", "in_general": "The crystal is relaxed with density functional theory in a plane-wave PAW code, using revPBE+D3, with spin. That is revPBE, a GGA functional, with the D3(BJ) correction for dispersion forces. DFT starts from a learned potential's guess (PET-MAD or PET-OMat) where that lies near the starting structure, and from the starting structure too where the guess goes far. A few collinear magnetic orders are tried wherever a moment survives, and the relaxation keeps the starting symmetry unless such an order lowers it. All this is at 0 K, for perfectly ordered crystals, without zero-point energy, spin–orbit coupling or a Hubbard U."}, "values": {"volume_Å3_per_atom": 30.85, "density_g_per_cm3": 4.77, "formation_energy_eV_per_atom": -0.837, "band_gap_eV": 2.46, "least_direct_gap_eV": 2.55, "magnetic_order": "none"}, "structure": {"cell": {"a": 6.733, "b": 11.662, "c": 6.659, "beta": 109.29}, "sites": [["In", "4g", 0, 0.1666, 0], ["Br", "4i", 0.238, 0, 0.2506], ["Br", "8j", 0.2482, 0.1708, 0.7523]], "relaxed_in": "revPBE+D3", "starting_structure": "a measured one from the Crystallography Open Database", "before_relaxation": {"space_group": "C2/m", "cell": {"a": 6.646, "b": 11.641, "c": 6.633, "beta": 108.99}, "sites": [["In", "4g", 0, 0.1666, 0], ["Br", "4i", 0.2309, 0, 0.2462], ["Br", "8j", 0.2466, 0.1746, 0.7579]]}}, "measured": ["Measured at an unlisted temperature: a = 6.646 Å, b = 11.641 Å, c = 6.633 Å and β = 108.99° (Staffel and Meyer, Zeitschrift für anorganische und allgemeine Chemie 563, 27, 1988; COD 1539511). The relaxed volume is 1.7% larger. In the measured cell, the relaxed fractional coordinates put every atom within 0.07 Å of its measured place."], "notes_on_the_results": {"notes": ["Relaxed InBr₃: space group C2/m, 8 atoms in the primitive cell, 30.85 Å³ per atom, 4.77 g/cm³", "Neighbours: In has 6 Br at 2.71 Å [InBr₆ octahedron]. Br1 has 2 In at 2.71 Å (91° apart). Br2 has 2 In at 2.71 Å (92° apart). The shortest In–In distance is 3.89 Å.", "The strongest bonds, judged by their lengths, form layers, and the shortest contact between those is Br–Br at 3.84 Å.", "Formation energy: −0.837 eV per atom, from fcc In (space group Fm-3m, not its usual form) and solid Br₂ (space group Cmce).", "Magnetism: no moments survive from a start with parallel spins.", "Band gap (revPBE+D3): 2.46 eV, indirect, from the zone-boundary point k = (0, 1, 0) to Γ. The least direct gap is 2.55 eV, at Γ. Here k is in the reciprocal axes of the conventional cell."]}, "run_times": {"this_calculation": ["revPBE+D3 single point (8 atoms, 32 k-points, spin-polarised): 7 s on 4 vCPUs (AMD EPYC).", "revPBE+D3 relaxation (8 atoms, 32 k-points, 6 steps): 15 s on 4 vCPUs (AMD EPYC).", "revPBE+D3 relaxation (8 atoms, 180 k-points, 2 steps): 3 s on 16 vCPUs (AMD EPYC).", "revPBE+D3 single point with band energies, 2 runs (8 atoms, 36 k-points): 5 s (bands at 10 k-points) and 18 s (bands at 97 k-points) on 4 vCPUs (AMD EPYC).", "s-dftd3, D3 dispersion energies at several volumes (8 atoms): 1 s on 4 vCPUs (AMD EPYC).", "Together these used 3.9 vCPU-minutes."]}}